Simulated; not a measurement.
{"formula": "LaYRu2Si2", "space_group": "P4mm", "property": "optical response and colour of a metal", "method": {"name": "r²SCAN", "program": "dft", "known_error": "In our tests on 21 metals, its reflectance near 633 nm missed the measured one by 4 percentage points in the median, but by 19 to 28 in copper, TiN and AuAl₂, and in an earlier test by 38 in VN."}, "notes": ["The spectrum is that of independent particles, without local fields or spin–orbit coupling. The free electrons' damping isn't calculated, but taken as 0.1 eV. The transitions between bands are smeared by 0.1 eV, and their lifetimes, which would smooth peaks and dips, are left out.", "A reflectance is a flat surface's at normal incidence, and the colour is that of its mirror reflection in daylight. They and ε are means over polarisations. The film is free-standing and has that mean ε, and the sunlight is AM1.5G. The sphere is far smaller than the wavelength, and a value for a range is a mean over photon energy.", "r²SCAN misplaces the f levels of La, so the transitions from or to them are unreliable.", "The lowest plasmon is taken as the first energy at which ε₁ rises through zero with an ε₂ under 2, or under 5 if that zero is sharp. The strongest peak of energy loss can lie far higher. Over 8 eV ε₁ often grazes zero, so the plasmon can be many eV wide, and another zero could have counted. Its energy hasn't been tested against measurement."], "values": {"unscreened_plasma_energy_of_free_electrons_eV": 2.82, "least_unscreened_plasma_energy_over_polarisations_eV": 2.61, "polarisation_of_plasmon_and_onset": "along c", "lowest_plasmon_eV": 8.37, "interband_onset_eV": null, "reflectance_percent": {"450 nm": 43, "550 nm": 47, "633 nm": 46, "650 nm": 47}, "permittivity_at_633_nm": {"ε1": 5.7, "ε2": 16}, "interband_ε2": {"0.5 eV": 47, "0.75 eV": 25, "1 eV": 21, "1.25 eV": 21, "1.5 eV": 16, "2 eV": 16, "3 eV": 11, "5 eV": 10}, "colour_CIELAB": {"L*": 74, "a*": -2, "b*": 4, "C*": 5}, "sunlight_absorbed_by_an_opaque_piece_percent": 51, "daylight_through_a_10_nm_film_percent": 28, "width_of_hyperbolic_range_eV": 0.0, "absorption_of_a_small_sphere_in_water_um2_per_um3": {"400 to 700 nm": 16, "700 to 1350 nm": 6.0}, "mean_interband_ε2_from_800_to_2500_nm": 25}, "structure": {"cell": {"a": 4.229, "c": 6.858}, "sites": [["La", "1a", 0, 0, 0], ["Y", "1b", 0.5, 0.5, 0.3693], ["Ru", "2c", 0.5, 0, 0.6651], ["Si", "1a", 0, 0, 0.4942], ["Si", "1b", 0.5, 0.5, 0.8403]], "relaxed_in": "r²SCAN", "starting_structure": "a calculated one from the Open Quantum Materials Database"}, "ground_state": {"method": "r²SCAN", "program": "dft", "energy_above_hull_meV_per_atom": 11, "magnetic_order": "none"}, "notes_on_the_results": {"notes": ["The free electrons' plasma energy is 2.82 eV (2.6 across c and 3.2 along c). The plasmon is given for light polarised along c, where the crystal conducts best. That polarisation's ε₁ first rises through zero at 0.37 eV, but with an ε₂ of 54 that is too damped to count as a plasmon. The lowest zero that is sharp, or has little loss, is the plasmon at 8.37 eV.", "Up to 8 eV, the mean ε₂ of the transitions between bands has local peaks of 53 at 0.6 eV and 11 at 4.1 eV. For light polarised along c, the ε₂ of the transitions between bands is already over 1 at 0.3 eV, the lowest energy that is looked at, so no onset is given. A clear window, in which it stays under 1 just above the plasmon, is looked for only where the plasmon lies under 5 eV.", "At 633 nm, depending on the polarisation, it reflects 48% across c and 42% along c, a contrast of 6 points.", "The absorption of a small sphere of it in water has no strong, clear peak between 0.5 and 5 eV, but rises to 45 μm² per μm³ by 5 eV. The sphere's plasmon needs ε₁ near −3.5 and a small ε₂.", "From 0.81 eV to 1.78 eV, ε₁ is negative for one polarisation and positive for another, and that is the widest of several such stretches. But to count as hyperbolic it has to be larger in size than ε₂ in both, and no such range is 0.05 eV wide. Within that stretch it comes nearest at 1.38 eV, where ε is 12 + 17i across c and −14 + 20i along c."]}, "run_times": {"this_property": ["r²SCAN single point with independent-particle optics (6 atoms, 500 k-points, 95 bands, k·p interpolation between the k-points): 56 s on 4 vCPUs (AMD EPYC)."]}}